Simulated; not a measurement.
{"property": "capture of carriers at a defect's level", "host": "β-Si₃N₄", "formula": "Si3N4", "space_group": "P6_3/m", "defect": "B on a site of Si next to Si on a site of N", "symbol": "B_Si–Si_N", "level": "(0/-1)", "lies_on": "site 1 of N's 2 kinds (3 Si at a mean 1.73 Å in the crystal)", "series": ["Capture at the levels of B_Si–Si_N in β-Si₃N₄", "Capture at the (0/-1) level of B_Si in β-Si₃N₄, alone and with a neighbouring defect", "Capture at the (0/-1) level of Si_N in β-Si₃N₄, alone and with a neighbouring defect"], "method": "Every value is calculated by DFT, and not measured, in our plane-wave PAW DFT code. Each is under its method's name: the screened hybrid HSE06; DD-r²SCAN, which is r²SCAN with a share of 1/ε∞ = 0.248 of unscreened exact exchange; the middle-range hybrid HISS; or plain r²SCAN, whose gap is too narrow. The cell has 168 sites, on r²SCAN's lattice, with one mean-value k-point and smooth cutoffs centred on 480 eV (HSE06 and HISS) and 510 eV (DD-r²SCAN and r²SCAN). Each charge's start came from a search of many sites, shapes and spins in r²SCAN and HSE06, on an earlier build. HSE06 relaxed those starts. To find two states that a downhill path joins, one charge's structure is then given the other charge and relaxed. Each method relaxed both states at those spins, and followed each along the line through the minima, with closed shells kept unpolarised. Lower electronic states were searched for at both minima's structures, and not at the other points. The points take a looser SCF tolerance than the default, which moved a test's energy by under 0.2 meV. Where the carrier leaves its orbital on the defect, the difference of the two curves is extended as a straight line. Levels have Kumagai and Oba's correction (Phys. Rev. B 89, 195205), and count from that method's own band edges. The ions beyond the cell are added, as a second vibration that a point charge displaces, to the relaxation energies, Huang–Rhys factors, light, barriers and cross-sections. Cross-sections follow Alkauskas, Yan and Van de Walle (Phys. Rev. B 90, 075202), on each method's anharmonic curves. All take HSE06's electron–phonon coupling with the bands within 26 meV of the edge, uncorrected for the cell's charge, and a point charge's Sommerfeld factor at HSE06's harmonic mean mass. That analysis is by our own code. There is no spin–orbit coupling, dispersion term, vibrational entropy or narrowing of the gap by vibrations.", "lab_check": {"result": "This kind missed most of the marks that were set before it was compared with measurements. Only its levels passed. The figures are HSE06's, mostly for Si, Ge and GaN, and no gate oxide or silicon nitride was checked.", "levels": "Passed in HSE06 and DD-r²SCAN, and missed in the other two. 55 of 57 were found, and missed by 0.13 eV on average (10% of the gap), and by up to 0.67. DD-r²SCAN's missed by 0.13, HISS's by 0.18 and r²SCAN's by 0.28. Differences within a host missed by 0.14 eV, which is 90% of their mean size, though those over 0.2 eV had the right sign in 93% of pairs. The only three in oxides (Ga₂O₃ and ZnO) were all about 0.4 eV too shallow (34 to 71% of their depth). HSE06's gaps of GaN and AlN are 8% too narrow, and the other hybrids' 5 to 16% too wide. Oxides' gaps may be further off.", "relaxation_energies": "Missed. 20 were too large by 0.17 eV on average (53% of the measured mean), as an offset and not a factor, and the other hybrids' were larger still. In GaN about 0.07 eV of that comes from how the measured ones are defined. Changes within a host were good to 28%, and those over 0.1 eV had the right sign in 96% of pairs. Ten phonon energies were 37% too low, largely as they leave out the ions beyond the cell.", "light": "Missed. All 16 energies were too low, by 0.45 eV on average (17%; DD-r²SCAN's missed by 12% and HISS's by 11%) and by up to 1.3 in ZnO, though changes over 0.2 eV within a host all had the right sign. Ten widths in GaN were within 11% on average, but their order was unreliable.", "cross_sections": "Missed badly. 30 of 44 got a value. The 16 that release under three times their relaxation energy were off by a median factor of 10, and by up to 10⁵. The other 14 were off by a median factor of about 6,000, and by up to 10¹⁰ or more, nearly all too low, as were all 7 at attractive centres.", "barriers": "Missed. The cross-sections' own had a value for only 11, which missed by 0.02 eV on average, or as much as their size. Of the 16 classical barriers on the curves, 8 were under 0.1 eV, and the rest were 0.12 to 2.3 eV. So a high barrier or a small cross-section here doesn't show that the real capture is slow."}, "known_error": "A random sample, of 69 levels of 25 defects, was repeated in HSE06 in a cell about twice as large, at one k-point. In gaps over 2 eV the levels moved by 0.3% of the gap on average, the relaxation energies by 1.5% of their mean and the barriers by 5% of theirs. In narrower gaps those were 1.3%, 7% and 27%, the last mostly in a few cases. Cross-sections typically moved under twofold, but at worst by over 10⁵ (in Ge). By the later, fuller set of those repeats, about one in nine distances between the minima, and one in seven Huang–Rhys factors, moved by 10% or more. Searching 26 crossings in all coordinates changed their barriers by about 20% of their mean, and lowered 5 by over 0.1 eV. In a small cell, VASP's HSE06 repeated 172 sums of the two relaxation energies to 0.3% of their mean in the wider gaps, and to 0.5% in the narrower. In one more it ended in another electronic state, and was 55% higher. A barrier that rests on an extended curve is rough. Searching 61 defects again, with three times the random moves, found a lower state at 7 of their 183 stable charges (4%).", "definitions": "Q is the mass-weighted distance along the straight line from the higher charge's minimum (x = 0) to the lower's (x = 1). A charge's relaxation energy is its energy at the other's structure above its own minimum. Its phonon energy is from the cell's curvature along Q about that minimum, and its Huang–Rhys factor counts the phonons in its relaxation. A barrier on the curves is the least classical energy at which the two states meet, with the carrier at its band's edge. Tunnelling or a crossing off the line can make a real activation energy far lower, and a repulsive centre's field adds to it. Marcus's is (released − λ)²/4λ, for the mean relaxation energy λ, where the two are within twofold. A capture is inverted if it releases more than the final charge's relaxation energy. Light's energies are vertical ones, between the level and that band's edge. They're given where they lie in the gap and both charges keep the carrier on the defect, and don't show that it glows. A width is at half height, for a Gaussian. It takes one vibration along the line for all those in the cell, and so is narrower than they would give wherever soft and stiff ones both take part. A cross-section is for direct capture by many phonons alone, into one final structure, and is the coefficient over √(3kT/m), with the density-of-states mass. It leaves out capture through excited or hydrogen-like states, other vibrations, Auger capture and light, so a real one can be far larger. The carrier is taken to be in its band, though many oxides trap holes by themselves. A host's atom between the sites, with an empty site beside it, has sometimes just swung aside by about 1 Å, with its bonds whole. A small v is a vacancy.", "notes_with_values_in_HSE06_unless_they_name_another_method": ["Some of these results are doubtful; see the notes after them."], "band_gap_eV": {"HSE06": 5.77, "DD-r²SCAN": 6.95, "HISS": 6.62, "r²SCAN": 4.99}, "level_above_valence_band_eV": {"HSE06": 4.26, "DD-r²SCAN": 4.74, "HISS": 4.8, "r²SCAN": 3.54}, "distance_between_the_minima_u½Å": {"HSE06": 3.05, "DD-r²SCAN": 3.06, "HISS": 3.05, "r²SCAN": 3.02}, "longest_move_of_an_atom_Å": {"HSE06": 0.45, "DD-r²SCAN": 0.46, "HISS": 0.45, "r²SCAN": 0.45}, "part_of_each_relaxation_energy_from_ions_beyond_the_cell_eV": 0.21, "states": [{"charge": 0, "net_spin_μB": 0, "structure_in_HSE06": "One Si lies 0.49 Å from a 3-fold site of N, with 1 B at 1.97 Å, 1 N at 2.02 Å and 2 Si at 2.19 Å. One B lies 0.38 Å from a 4-fold site of Si, with 3 N at 1.58 to 1.59 Å and 1 Si at 1.97 Å. Those two atoms are 1.97 Å apart.", "relaxation_energy_eV": {"HSE06": 1.1, "DD-r²SCAN": 1.12, "HISS": 1.14, "r²SCAN": 1.05}, "phonon_energy_meV": {"HSE06": 48, "DD-r²SCAN": 48, "HISS": 49, "r²SCAN": 46}, "Huang_Rhys_factor": {"HSE06": 20.0, "DD-r²SCAN": 21.0, "HISS": 21.0, "r²SCAN": 20.0}}, {"charge": -1, "net_spin_μB": 1, "structure_in_HSE06": "One Si lies on a 3-fold site of N, with 1 B at 1.92 Å, 2 Si at 2.13 to 2.14 Å and 1 N at 2.76 Å. One B lies 0.41 Å from a 4-fold site of Si, with 3 N at 1.58 to 1.60 Å and 1 Si at 1.92 Å. Those two atoms are 1.92 Å apart.", "relaxation_energy_eV": {"HSE06": 1.45, "DD-r²SCAN": 1.6, "HISS": 1.64, "r²SCAN": 1.45}, "phonon_energy_meV": {"HSE06": 34, "DD-r²SCAN": 36, "HISS": 37, "r²SCAN": 35}, "Huang_Rhys_factor": {"HSE06": 38.0, "DD-r²SCAN": 40.0, "HISS": 41.0, "r²SCAN": 37.0}}], "electron_capture": {"reaction": "B_Si–Si_N(0) + e⁻ → B_Si–Si_N(-1)", "centre": "neutral", "energy_released_eV": {"HSE06": 1.51, "DD-r²SCAN": 2.21, "HISS": 1.83, "r²SCAN": 1.45}, "barrier_rests_on_an_extended_curve_in": "HSE06, DD-r²SCAN and HISS", "barrier_on_the_curves_eV": {"HSE06": 0.0, "HISS": 0.01, "r²SCAN": 0.0}, "Marcus's_barrier_eV": {"HSE06": 0.01, "DD-r²SCAN": 0.13, "HISS": 0.03, "r²SCAN": 0.01}, "emitted_light_eV": {"HSE06": 0.06, "DD-r²SCAN": 0.61, "HISS": 0.18}, "absorbed_light_that_frees_the_carrier_eV": {"HSE06": 2.61, "DD-r²SCAN": 3.33, "HISS": 2.97, "r²SCAN": 2.5}, "direct_multiphonon_cross_section_at_300_K_cm²": {"HSE06": 3.6e-14, "DD-r²SCAN": 3.2e-15, "HISS": 2.7e-14, "r²SCAN": 3.6e-14}, "its_range_among_the_hybrids_in_decades": 1.1, "in_HSE06": {"coupling_eV_per_u½Å": 0.046, "coupling_taken_at": "B_Si–Si_N(-1)", "Sommerfeld_factor_at_300_K": 1.0, "coefficient_at_300_K_cm³_per_s": 5e-07, "cross_section_cm²": {"150 K": 5.3e-14, "450 K": 2.7e-14}, "its_activation_energy_near_300_K_eV": -0.02}}, "hole_capture": {"reaction": "B_Si–Si_N(-1) + h⁺ → B_Si–Si_N(0)", "centre": "attractive", "energy_released_eV": {"HSE06": 4.26, "DD-r²SCAN": 4.74, "HISS": 4.8, "r²SCAN": 3.54}, "barrier_on_the_curves_eV": {"HSE06": "not found, as the level stops moving", "DD-r²SCAN": "not found, as the level stops moving", "HISS": "not found, as the level stops moving", "r²SCAN": "not found, as the level stops moving"}, "Marcus's_barrier_eV": {"HSE06": 1.75, "DD-r²SCAN": 2.1, "HISS": 2.09, "r²SCAN": 1.05}, "emitted_light_eV": {"HSE06": 3.15, "DD-r²SCAN": 3.62, "HISS": 3.66, "r²SCAN": 2.49}, "its_width_at_0_K_eV": {"HSE06": 0.45, "DD-r²SCAN": 0.45, "HISS": 0.46, "r²SCAN": 0.45}, "absorbed_light_that_frees_the_carrier_eV": {"HSE06": 5.7, "DD-r²SCAN": 6.35, "HISS": 6.44, "r²SCAN": 4.98}, "no_cross_section": "The curves give none."}, "agreement_between_methods": {"the_level_lies": {"in the gap's upper half": "HSE06, DD-r²SCAN, HISS and r²SCAN"}, "the_electron's_capture_is": {"inverted": "HSE06, DD-r²SCAN, HISS and r²SCAN"}, "the_hole's_capture_is": {"inverted": "HSE06, DD-r²SCAN, HISS and r²SCAN"}, "range_of_λ_among_the_hybrids_as_percent_of_its_mean": 9}, "atoms_in_HSE06": {"orbital_that_takes_the_carrier": "By Löwdin's projections at x = 0.5 and one k-point, which can make like atoms differ, it has 57% on Si1 (mostly p) and 12% on N4 (mostly p), and 2% on the half of the atoms that is furthest from the defect.", "bonds_and_near_distances_that_change_most_Å_from_0_to_-1": ["N4–Si1 2.020 → 2.839", "Si5–N4 1.855 → 1.754", "Si6–N4 1.853 → 1.753", "Si4–N4 1.864 → 1.769", "Si2–Si1 2.191 → 2.128", "Si3–Si1 2.192 → 2.139"], "columns": "atom | place at x = 0, in Å from the defect's middle | move to x = 1, in Å | moments at x = 0 and 1, in μB | Bader charges likewise", "nearest_atoms": ["Si1 | -0.87 -0.41 0.21 | 0.03 0.00 -0.45 | 0.00 0.45 | 2.06 1.69", "B1 | 0.87 0.41 -0.21 | 0.02 0.01 -0.04 | 0.00 0.01 | 1.16 1.08", "N1 | 0.54 1.96 -0.25 | 0.02 0.01 0.00 | 0.00 0.00 | -2.33 -2.33", "N2 | 1.46 -0.13 -1.58 | 0.08 0.05 -0.05 | 0.00 0.01 | -2.32 -2.32", "N3 | 1.58 -0.06 1.14 | -0.05 -0.02 -0.01 | 0.00 0.01 | -2.32 -2.32", "N4 | -1.02 -0.47 2.22 | -0.02 -0.01 0.36 | 0.00 0.08 | -2.36 -2.38", "Si2 | -1.23 -2.53 -0.23 | -0.01 0.02 -0.02 | 0.00 0.07 | 2.93 2.90", "Si3 | -2.69 0.72 -0.24 | 0.03 -0.01 -0.01 | 0.00 0.06 | 2.92 2.89", "Si4 | 0.67 0.26 2.55 | -0.07 -0.04 0.01 | 0.00 0.01 | 3.16 3.17", "Si5 | -1.24 -2.27 2.59 | 0.00 0.06 0.03 | 0.00 0.01 | 3.16 3.18", "Si6 | -2.48 0.60 2.59 | 0.04 -0.03 0.04 | 0.00 0.01 | 3.16 3.18", "N5 | -1.04 -0.48 -2.97 | 0.01 0.01 -0.11 | 0.00 0.08 | -2.37 -2.38"], "Bader_electrons_on_no_atom_in_the_whole_cell": [2.04, 2.26]}, "curves_in_HSE06": {"columns": "x | Q in u½Å | the cell's energy in eV above its own minimum, of B_Si–Si_N(0) | of B_Si–Si_N(-1). Brackets mark a point that the curve leaves out, as one charge's electrons are changing their state there or before it, and a dash one that wasn't obtained.", "points": ["-0.65 | -1.97 | 2.692 | –", "-0.53 | -1.61 | 1.469 | –", "-0.39 | -1.18 | 0.626 | –", "-0.31 | -0.94 | 0.345 | (2.010)", "0.00 | 0.00 | 0.000 | 1.239", "0.25 | 0.76 | 0.109 | 0.733", "0.50 | 1.52 | 0.333 | 0.332", "0.75 | 2.29 | 0.601 | 0.083", "1.00 | 3.05 | 0.897 | 0.000", "1.32 | 4.04 | 1.344 | 0.137", "1.68 | 5.12 | 1.973 | 0.598", "2.04 | 6.22 | 2.839 | 1.404", "2.41 | 7.35 | 4.041 | 2.609"]}, "host_crystal": {"primitive_cell_Å": ["0.0000 0.0000 -2.9061", "3.8027 -6.5865 0.0000", "-7.6055 0.0000 0.0000"], "supercell_matrix": [[0, 2, 1], [0, 1, -1], [-4, -1, 0]], "nearest_image_Å": 13.2, "means_over_directions_in_r²SCAN": {"optical_permittivity": 4.02, "static_permittivity": 7.75, "mean_longitudinal_optical_phonon_meV": 130}, "masses_of_one_band_and_valley_in_HSE06": {"electron": {"density_of_states": 0.71, "harmonic_mean": 0.47}, "hole": {"density_of_states": 1.0, "harmonic_mean": 0.96}}}, "notes_on_the_results": {"notes_with_values_in_HSE06_unless_they_name_another_method": ["The search for starts, in HSE06 or r²SCAN, met a state well under its own lowest B_Si–Si_N(0), at this charge or another, in which the host had rearranged further or another defect had formed. That state wasn't taken as a start.", "B_Si–Si_N(-1) is never the lowest charge (a negative U), by at least 0.28 eV: 0 and -2 are equal at 3.98 eV from the valence band's edge, though their lowest states and its own aren't all on one kind of site.", "The search for starts, in HSE06 or r²SCAN, met a state well under its own lowest B_Si–Si_N(-1), at this charge or another, in which the host had rearranged further or another defect had formed. That state wasn't taken as a start.", "In HSE06, DD-r²SCAN, HISS and r²SCAN the level stops moving along the line before it reaches the valence band. An excited state, which an extended curve may follow, or other motions could still take it there, so this doesn't show that holes are captured slowly."]}, "run_times": ["HSE06 relaxation and search for lower electronic states in our DFT code, 3 runs (168 atoms): 17 to 22 s each on one H100.", "HSE06 in our DFT code: both charges' relaxations, the points of both curves, and the searches for lower electronic states (168 atoms): 106 s on one H100.", "HSE06 relaxation of the perfect supercell, and band edges in the primitive cell, in our DFT code (168 atoms): 27 s on one H200.", "HSE06 electron–phonon couplings with the band edges in our DFT code (168 atoms): 101 s on one H100.", "DD-r²SCAN in our DFT code: both charges' relaxations, the points of both curves, and the searches for lower electronic states (168 atoms): 154 s on one H100.", "DD-r²SCAN relaxation of the perfect supercell, and band edges in the primitive cell, in our DFT code (168 atoms): 17 s on one H200.", "HISS in our DFT code: both charges' relaxations, the points of both curves, and the searches for lower electronic states (168 atoms): 158 s on one H100.", "HISS relaxation of the perfect supercell, and band edges in the primitive cell, in our DFT code (168 atoms): 37 s on one H200.", "r²SCAN in our DFT code: both charges' relaxations, the points of both curves, and the searches for lower electronic states (168 atoms): 407 s on 32 vCPUs (Intel Xeon 6975P-C).", "r²SCAN relaxation of the perfect supercell, and band edges in the primitive cell, in our DFT code (168 atoms): 12 s on 32 vCPUs (AMD EPYC)."]}